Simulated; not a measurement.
{"formula": "SrMgSi2", "space_group": "Pnma", "property": "orbital make-up of the electronic states", "method": {"name": "r²SCAN, with Löwdin's projections of the states", "program": "our DFT code", "known_error": "In our tests on 61 crystals, our DFT code and VASP agreed within 0.05 eV on a centre and 1 point on a share nine times in ten, but another choice of orbitals often changes a share by 10 to 60% of itself, and typically moves a centre by 0.1 eV, or by 0.3 for an early metal's d and 0.7 for a metal's p."}, "notes": ["Our DFT code projects the states on free atoms' orbitals, made orthogonal by Löwdin's method, and our own script averages over energy, so counts and shares are approximate.", "A shell's centre is the mean energy of the middle 80% of its filled states, over all its element's atoms, and its marks are the means around their 10% and 90% points. Its count includes its share of the bonds, so a formally empty shell has one too.", "Energies are from the Fermi level, and states are counted down to −17 eV. A shell may have gaps between its marks, so its centre is a mean and needn't be a level. Weight in a distant band can pull a mark far out, and the centre too.", "Densities of states are of both spins, and are converged to about 5%, except beside narrow peaks and in dips. Those at the Fermi level are averaged over about 0.1 eV, so beside a steep edge they take in its tail.", "The rest of the states lies in shells that aren't named, such as most elements' outer s, or in no orbital, as between the atoms. Most metals' empty p shells aren't projected on, so their neighbours' counts and shares take in part of that weight.", "The empty d shell of Sr is projected on for the shares, and not for the counts.", "The d shell of Sr is wide enough to take in part of the neighbours' states, so its weight at the Fermi level can be too high.", "The remaining notes are on the crystal's structure and ground state.", "A crystal with this formula and space group has been made, but this one began from another, predicted structure, and needn't have the same arrangement of atoms."], "caution": "The crystal's structure or ground state is in some doubt; see the notes after the results.", "values": {"filled_shells": {"Si 3p": {"electrons_per_atom": 3.6, "centre_eV": -3.35, "lower_mark_eV": -7.0, "upper_mark_eV": -1.2}}, "states_at_the_fermi_level_per_eV_per_atom": 0.29, "mean_states_per_eV_per_atom_in_ranges_from_the_fermi_level": {"−1.5 to 0 eV": 0.25, "−0.3 to 0 eV": 0.24, "0 to 0.3 eV": 0.35, "0 to 1.5 eV": 0.43}, "shares_at_the_fermi_level_percent": {"Sr 4d": 39, "Si 3p": 36, "the rest": 25}, "states_at_the_fermi_level_per_eV_per_atom_of_its_element": {"Sr 4d": 0.45, "Si 3p": 0.21}}, "structure": {"cell": {"a": 8.245, "b": 3.925, "c": 11.223}, "sites": [["Sr", "4c", 0.1233, 0.25, 0.1307], ["Mg", "4c", 0.0152, 0.25, 0.6196], ["Si", "4c", 0.1813, 0.25, 0.8277], ["Si", "4c", 0.2141, 0.25, 0.4269]], "relaxed_in": "r²SCAN", "starting_structure": "a calculated one from the Alexandria database"}, "ground_state": {"method": "r²SCAN", "program": "our DFT code", "energy_above_hull_meV_per_atom": 33, "magnetic_order": "none"}, "notes_on_the_results": {"notes": ["Within 1.5 eV of the Fermi level the density of states, per eV and atom and averaged over about 0.1 eV, is highest (0.56) at +0.65 eV. Within 1.5 eV of the Fermi level it is lowest (0.19) at −0.55 eV.", "The remaining notes are on the crystal's structure and ground state.", "The crystal lies 33 meV per atom above another structure of this formula, one from the Materials Project in space group Pnma too but with its atoms arranged differently."]}, "run_times": {"this_property": ["Our DFT code, r²SCAN single point with density of states, 2 runs (16 atoms, 180 k-points, 816-point k-mesh for the density of states): 41 to 44 s each on 16 vCPUs.", "Of these, the runs added for the analysis of the shells (methods run: r²SCAN) used 12 vCPU-minutes.", "Of these, the runs added for the analysis of the Fermi level (methods run: r²SCAN) used 11 vCPU-minutes.", "A calculation may also rest on runs that weren't added for it."]}}